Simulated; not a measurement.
{"formula": "Ag3SI", "space_group": "R3", "property": "electronic permittivity and Born charges", "method": {"name": "HSE06 perturbation theory, with the ions held, on the structure from r²SCAN", "program": "dft", "known_error": "In our tests of HSE06 on 19 crystals without moments, the electronic permittivity was typically 2% from the measured one, and at worst 35% too low."}, "notes": ["The indices and the reflectance, at normal incidence, hold well below the gap and above the vibrations, and the polarisability is by Clausius and Mossotti's relation. A single permittivity is a mean over directions, and the single index and the reflectance follow from the mean electronic permittivity. The principal indices are listed lowest first, and the birefringence is their spread.", "Tensors have x along a and y in the plane of a and b, and a Born tensor is that of the atom at its site's listed position, with a row for each direction of the field.", "The structure's stability wasn't tested in HSE06.", "The values leave out spin–orbit coupling.", "The remaining notes are on the crystal's structure and ground state.", "A real form can lie above another if it is made at high pressure or temperature. DFT can also misrank two forms, as r²SCAN puts rutile above anatase, and hcp Co above bcc.", "r²SCAN puts Cu's and Ag's filled d levels too high, so such a compound's gap is typically 0.6 to 1.1 eV too narrow, and can close.", "With spin–orbit coupling a gap in r²SCAN is usually too narrow, so it needn't be nearer the real one than the gap without."], "caution": "Some of these results are doubtful; see the notes after them.", "structure": {"cell": {"a": 6.919, "c": 8.551}, "sites": [["Ag", "9b", 0.0536, 0.4614, 0], ["S", "3a", 0, 0, 0.5562], ["I", "3a", 0, 0, 0.0146]], "relaxed_in": "r²SCAN", "starting_structure": "a measured one from the Crystallography Open Database"}, "values": {"electronic_permittivity": 6.73, "refractive_index": 2.59, "principal_refractive_indices": [2.593, 2.593, 2.596], "birefringence": 0.003, "reflectance_below_the_gap": 0.197, "electronic_polarisability_Å3_per_formula_unit": 18.5, "electronic_permittivity_tensor": [[6.72, 0, 0], [0, 6.72, 0], [0, 0, 6.74]], "born_charges_e": [{"site": "Ag", "mean": 1.24, "tensor": [[1.25, 0.07, 0.16], [0.08, 1.24, 0.05], [0.26, -0.01, 1.22]]}, {"site": "S", "mean": -1.92, "tensor": [[-1.94, -0.02, 0], [0.02, -1.94, 0], [0, 0, -1.88]]}, {"site": "I", "mean": -1.78, "tensor": [[-1.79, 0.04, 0], [-0.04, -1.79, 0], [0, 0, -1.76]]}]}, "ground_state": {"method": "r²SCAN", "program": "dft", "energy_above_hull_meV_per_atom": 31, "magnetic_order": "none"}, "notes_on_the_results": {"notes": ["Those differ slightly, which adds to the error of any difference between the runs, and can by itself fail a check.", "The field's k-mesh was a little too coarse. So HSE06's response is corrected by two thirds of the change that r²SCAN shows from that mesh to a converged one, since HSE06's electronic permittivity changed by about that share in our tests. Uncorrected, the mean electronic permittivity is 6.55.", "Where the gap without exact exchange is narrow or closed, as it is here, HSE06's electronic permittivity can be far off.", "The remaining notes are on the crystal's structure and ground state.", "Another structure of this formula, one from the Materials Project in space group P2_1, lies 10 meV per atom below the crystal."]}, "run_times": {"this_property": ["HSE06 single point (5 atoms, 81 k-points): 10 s on 16 vCPUs (AMD EPYC).", "HSE06 DFPT permittivity and Born charges with their ground state (5 atoms, 81 k-points): 7.8 min on 16 vCPUs (AMD EPYC).", "r²SCAN DFPT permittivity and Born charges with their ground state (5 atoms, 81 k-points): 68 s on 4 vCPUs (AMD EPYC).", "r²SCAN DFPT permittivity and Born charges with their ground state (5 atoms, 196 k-points, further k-points of its own for the field's response): 30 s on 16 vCPUs (AMD EPYC).", "Together these used 2.3 vCPU-hours."]}}